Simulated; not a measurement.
{"material": "amorphous SiO₂/largely crystalline HfO₂ with an oxide layer of 75% P and 25% Pr", "family": "dipole layers between amorphous silica and largely crystalline hafnia", "design": {"dopant": "P", "codopant": "Pr", "share": 25}, "added_cations_1e14_per_cm2": {"P": 5.44, "Pr": 1.81}, "method": "Learned potentials made this structure. NEP89 quenched the two films, and PET-MAD relaxed them, and then, with every mass set to 25 u, melted the middle of the stack at 5000 K, held it at 3200 K for 4.5 ps, cooled it to 1400 K in 9 ps and then to 100 K, and relaxed it. r²SCAN in our DFT code at 500 eV (PAW, Γ point, dipole correction) then relaxed it for up to 12 steps, towards 0.12 eV/Å. Atoms tagged 0 stayed where the potentials put them, and those tagged 2 moved as one body. The undoped stacks' and crystalline oxides' values were calculated beforehand in our DFT code, with the same PAW files. A threshold shift is the vacuum step of a blank, which is the same stack with a layer of HfO₂, less this stack's. The learned potential is poor for open 4f shells, so it melted La in place of Pr, and only the DFT relaxation tells the two apart. There Pr is trivalent, with its 4f electrons held in the core, so their levels are left out of the gap. In trials with P alone, no chain of bonds joined the silica to the hafnia in 3 of 16 cells. The shift of such a cell is that of two separate faces with the oxide between them, and not of a bonded gate stack.", "check_against_measurements": "This method missed its check: for six elements, differences between mean shifts were 0.32 V off, where 0.25 was allowed and predicting no change gives 0.44. That supports a large change's direction, and not its size. The other quantities are unchecked. No measured shift was compared for P. No measured shift was compared for Pr.", "limits": "There is no silicon channel, gate metal or fixed charge, and the layer was put at the interface by hand. The potentials have no explicit long-range electrostatics. PET-MAD's energies favour large dipoles more than r²SCAN's do, so it probably exaggerates differences between layers. The slab's free faces can set its gap. The melt's height is fixed by an assumed volume for each oxide, which the added thickness mostly repeats.", "note": "This is one small glass. Its step scatters from glass to glass by 0.6 to 1.2 V, depending on the layer, so only the mean of many is a prediction. A state's shares are as our DFT code divides it among the atoms, and another division would give other shares.", "caution": "Some of these results are doubtful; see the notes after them.", "zero_of_the_shifts": "The blank only adds HfO₂ to HfO₂, which should shift nothing, yet its vacuum step lies 0.26 ± 0.05 V from that of the stack with no layer, for an unknown cause. So the zero of these shifts is unsure by about that much, and those from the blank were mostly more negative than the measured ones.", "threshold_shift_of_all_cells_V": {"mean": -0.481, "standard_error": 0.098, "cells": 127, "mean_from_the_stack_with_no_layer": -0.208}, "r2SCAN": {"vacuum_step_hafnia_less_silica_eV": -0.494, "slab_gap_eV": 3.808, "highest_filled_state_shares": {"O": 0.93, "Si": 0.0, "Hf": 0.07, "P": 0.0, "Pr": 0.0}, "lowest_empty_state_shares": {"O": 0.39, "Si": 0.0, "Hf": 0.61, "P": 0.0, "Pr": 0.0}, "threshold_shift_V": 0.04, "largest_force_left_eV_per_angstrom": 0.083, "dopants": {"P": {"effective_coordination_number": 3.95, "oxygen_bond_angstrom": 1.537, "share_of_its_oxygens_on_Si": 0.17, "share_of_its_oxygens_on_Hf": 0.61}, "Pr": {"effective_coordination_number": 4.51, "oxygen_bond_angstrom": 2.366, "share_of_its_oxygens_on_Si": 0.3, "share_of_its_oxygens_on_Hf": 0.4}}, "Si_O_Si_bridges": 44, "oxygens_on_one_Si": 8, "O_O_bonds": 0}, "structure_from_the_learned_potentials": {"cell_angstrom": [10.5, 10.5, 31.0], "elements": "O O Si Si Si O O O Si O O Si O O Si O Si O Si Si O O O O O Si O Si O O O O Si O Si Si O O Si O O O O Si O O O O O O Si O O Si O O O O O O Si O Si O Si Si O O O Si Si O O O O O O O Hf O O Hf O Hf O Hf Hf O Hf O Hf Hf O O Hf O O O Hf O O O O O O Hf O O Hf O O Hf O O Hf O Hf O Hf O Hf Hf Hf O Hf O Hf O O O Hf O O O O O O O O O Hf O O Hf P O O O O O O O O Pr Pr O O P O O P O P P O O P O O O", "tags": "11100011100110011011101000011110000000100010011110101111001111101011100022111121112122111221121122212221122111211111211112212211121212112211111211111111111111111111111111", "positions_angstrom": [[3.466, 9.746, 10.201], [9.428, 0.7, 10.922], [0.726, 6.166, 11.483], [5.177, 0.056, 7.228], [10.236, 8.836, 7.614], [8.065, 0.122, 8.927], [3.249, 5.428, 14.356], [0.312, 9.651, 12.446], [6.357, 0.481, 12.94], [1.141, 4.42, 8.007], [4.697, 5.555, 6.047], [0.387, 3.486, 13.096], [7.817, 0.271, 13.59], [2.021, 5.082, 5.642], [1.091, 3.98, 6.441], [1.45, 7.198, 12.516], [5.617, 8.638, 14.555], [6.965, 6.523, 7.19], [8.996, 9.954, 10.017], [4.836, 4.808, 9.906], [1.275, 6.267, 9.966], [5.476, 10.496, 8.791], [7.94, 6.759, 9.551], [4.266, 1.364, 6.828], [8.49, 2.088, 7.198], [3.159, 6.142, 6.173], [2.283, 10.496, 5.857], [4.886, 0.139, 10.262], [0.687, 4.59, 11.96], [1.494, 0.941, 10.923], [5.104, 6.136, 10.892], [9.384, 10.019, 6.818], [2.674, 8.983, 6.371], [4.204, 9.258, 6.948], [2.622, 1.268, 6.841], [8.585, 3.684, 6.854], [8.774, 4.814, 8.034], [2.877, 6.382, 7.76], [2.663, 0.676, 9.908], [6.706, 0.15, 6.621], [2.934, 7.616, 5.489], [1.292, 8.655, 7.202], [9.98, 7.766, 14.234], [8.154, 0.487, 7.349], [1.854, 2.555, 6.262], [8.287, 8.878, 10.977], [3.243, 4.662, 9.642], [5.329, 10.084, 13.839], [5.34, 3.612, 10.9], [9.471, 7.399, 7.421], [5.356, 3.426, 12.509], [7.084, 4.106, 6.263], [7.351, 6.728, 12.138], [0.23, 0.64, 11.847], [6.014, 0.006, 11.397], [5.315, 7.444, 13.423], [10.009, 3.853, 6.008], [5.543, 4.683, 8.411], [4.617, 8.303, 15.768], [9.731, 6.682, 11.432], [8.326, 7.276, 11.015], [5.878, 4.843, 13.093], [0.686, 8.371, 13.386], [2.164, 1.002, 8.4], [5.823, 6.315, 12.377], [2.068, 5.464, 8.823], [0.148, 1.944, 12.781], [4.002, 1.539, 10.314], [6.133, 2.099, 12.936], [8.352, 6.4, 8.053], [6.032, 5.204, 6.937], [10.206, 9.215, 9.194], [9.293, 3.285, 23.866], [1.787, 10.146, 23.248], [9.697, 1.691, 21.929], [1.515, 9.263, 16.791], [4.391, 3.336, 20.809], [4.692, 5.581, 22.634], [3.23, 8.546, 23.696], [7.38, 3.558, 21.058], [0.494, 6.662, 16.703], [8.326, 0.044, 15.52], [9.872, 8.63, 25.511], [5.739, 3.645, 22.407], [1.818, 1.551, 25.173], [2.999, 1.509, 23.51], [8.337, 1.995, 20.239], [1.807, 4.952, 21.098], [1.692, 2.378, 16.961], [4.047, 3.328, 23.662], [8.605, 1.367, 23.662], [0.513, 10.469, 21.535], [0.41, 8.517, 21.359], [6.729, 4.702, 24.407], [5.901, 10.332, 22.537], [2.571, 2.762, 18.79], [9.684, 6.98, 23.625], [7.131, 7.692, 25.438], [5.855, 6.566, 24.486], [4.717, 4.773, 18.172], [9.798, 10.121, 23.371], [1.423, 3.502, 23.373], [1.899, 8.597, 25.326], [6.616, 2.025, 23.173], [5.998, 5.542, 16.31], [0.544, 6.872, 25.086], [1.641, 6.761, 23.388], [1.872, 1.775, 21.562], [7.794, 9.152, 20.241], [3.594, 6.533, 20.059], [1.81, 4.977, 25.396], [3.319, 1.268, 20.048], [1.966, 5.31, 18.135], [10.404, 10.448, 15.141], [0.232, 9.755, 18.329], [7.17, 8.695, 15.148], [8.638, 5.189, 23.627], [8.302, 7.411, 19.441], [0.345, 3.515, 21.494], [6.351, 5.937, 20.514], [1.691, 7.114, 21.069], [2.942, 5.122, 23.687], [0.43, 3.334, 25.067], [4.331, 0.868, 21.67], [8.3, 8.489, 24.033], [9.814, 1.369, 25.354], [5.133, 7.207, 21.304], [9.481, 5.043, 21.693], [9.518, 10.416, 19.922], [7.298, 10.282, 24.03], [3.348, 4.56, 19.662], [9.834, 5.16, 25.407], [2.18, 0.864, 15.613], [5.315, 8.337, 23.249], [7.283, 6.677, 23.022], [3.182, 8.215, 21.755], [3.86, 6.713, 24.748], [4.226, 10.47, 23.934], [9.09, 9.37, 17.177], [8.041, 8.812, 22.028], [8.196, 5.489, 19.984], [7.399, 1.716, 18.497], [7.188, 0.591, 21.071], [0.606, 10.219, 24.96], [6.148, 1.571, 17.632], [6.506, 0.609, 16.514], [8.678, 2.126, 15.639], [9.985, 5.506, 18.726], [8.508, 4.658, 16.016], [0.186, 3.467, 16.295], [3.286, 3.429, 15.85], [9.63, 3.891, 14.038], [5.965, 3.018, 16.934], [8.725, 7.035, 15.965], [3.646, 6.485, 16.382], [7.265, 4.627, 18.346], [1.655, 3.488, 14.091], [9.322, 3.499, 15.55], [4.905, 1.224, 18.453], [3.906, 3.22, 13.303], [6.06, 4.535, 17.437], [9.994, 3.065, 19.809], [3.091, 3.93, 14.416], [0.689, 6.204, 18.136], [1.852, 10.362, 19.823], [0.484, 1.074, 17.744], [1.351, 10.07, 15.493], [1.033, 7.466, 19.029], [5.775, 8.984, 20.618], [1.854, 9.087, 14.376]]}, "structure_after_r2SCAN": {"cell_angstrom": [10.5, 10.5, 31.0], "elements": "O O Si Si Si O O O Si O O Si O O Si O Si O Si Si O O O O O Si O Si O O O O Si O Si Si O O Si O O O O Si O O O O O O Si O O Si O O O O O O Si O Si O Si Si O O O Si Si O O O O O O O Hf O O Hf O Hf O Hf Hf O Hf O Hf Hf O O Hf O O O Hf O O O O O O Hf O O Hf O O Hf O O Hf O Hf O Hf O Hf Hf Hf O Hf O Hf O O O Hf O O O O O O O O O Hf O O Hf P O O O O O O O O Pr Pr O O P O O P O P P O O P O O O", "tags": "11100011100110011011101000011110000000100010011110101111001111101011100022111121112122111221121122212221122111211111211112212211121212112211111211111111111111111111111111", "positions_angstrom": [[3.487, 10.067, 10.405], [9.539, 0.863, 10.722], [0.744, 6.318, 11.442], [5.177, 0.056, 7.228], [10.236, 8.836, 7.614], [8.065, 0.122, 8.927], [3.018, 5.592, 14.251], [0.425, 9.924, 12.265], [6.354, 0.763, 12.915], [1.141, 4.42, 8.007], [4.697, 5.555, 6.047], [0.345, 3.67, 13.077], [7.828, 0.509, 13.494], [2.021, 5.082, 5.642], [1.091, 3.98, 6.441], [1.455, 7.45, 12.36], [5.541, 8.888, 14.44], [6.965, 6.523, 7.19], [9.048, 10.021, 10.008], [4.836, 4.888, 9.898], [1.261, 6.326, 9.909], [5.476, 10.496, 8.791], [7.946, 6.847, 9.533], [4.266, 1.364, 6.828], [8.49, 2.088, 7.198], [3.159, 6.142, 6.173], [2.283, 10.496, 5.857], [4.925, 0.398, 10.228], [0.793, 4.776, 12.003], [1.588, 1.412, 10.944], [5.076, 6.274, 10.81], [9.384, 10.019, 6.818], [2.674, 8.983, 6.371], [4.204, 9.258, 6.948], [2.622, 1.268, 6.841], [8.585, 3.684, 6.854], [8.774, 4.814, 8.034], [2.877, 6.382, 7.76], [2.706, 0.95, 9.923], [6.706, 0.15, 6.621], [2.934, 7.616, 5.489], [1.292, 8.655, 7.202], [9.964, 8.053, 14.018], [8.154, 0.487, 7.349], [1.854, 2.555, 6.262], [8.355, 8.98, 11.02], [3.242, 4.697, 9.663], [5.287, 10.35, 13.744], [5.382, 3.772, 10.952], [9.471, 7.399, 7.421], [5.333, 3.662, 12.562], [7.084, 4.106, 6.263], [7.318, 6.848, 12.098], [0.273, 0.928, 11.73], [6.07, 0.385, 11.341], [5.25, 7.736, 13.252], [10.009, 3.853, 6.008], [5.543, 4.683, 8.411], [4.558, 8.499, 15.643], [9.708, 6.694, 11.4], [8.337, 7.37, 11.0], [5.751, 5.117, 13.128], [0.712, 8.638, 13.226], [2.164, 1.002, 8.4], [5.758, 6.532, 12.3], [2.068, 5.464, 8.823], [-0.046, 2.182, 12.678], [4.09, 1.819, 10.044], [6.136, 2.376, 13.048], [8.352, 6.4, 8.053], [6.032, 5.204, 6.937], [10.206, 9.215, 9.194], [9.084, 3.46, 23.704], [1.579, 10.32, 23.086], [9.568, 1.905, 21.79], [1.409, 9.445, 16.646], [4.247, 3.519, 20.663], [4.507, 5.774, 22.47], [3.021, 8.72, 23.534], [7.214, 3.766, 21.02], [0.252, 6.869, 16.618], [8.298, 0.304, 15.426], [9.663, 8.804, 25.349], [5.566, 3.826, 22.341], [1.609, 1.725, 25.01], [2.79, 1.684, 23.348], [8.146, 2.214, 20.157], [1.702, 5.141, 20.977], [1.6, 2.569, 16.838], [3.838, 3.502, 23.5], [8.396, 1.541, 23.5], [0.332, 10.663, 21.374], [0.27, 8.711, 21.18], [6.52, 4.876, 24.245], [5.683, 10.529, 22.401], [2.394, 3.014, 18.676], [9.475, 7.154, 23.463], [6.922, 7.867, 25.275], [5.646, 6.74, 24.324], [4.66, 4.967, 18.082], [9.59, 10.295, 23.209], [1.214, 3.676, 23.211], [1.69, 8.772, 25.164], [6.381, 2.205, 23.106], [5.948, 5.718, 16.227], [0.336, 7.046, 24.924], [1.433, 6.936, 23.225], [1.709, 1.977, 21.406], [7.684, 9.33, 20.108], [3.486, 6.733, 19.922], [1.602, 5.151, 25.233], [3.149, 1.488, 19.899], [1.956, 5.657, 17.932], [10.384, 10.714, 14.982], [0.136, 9.923, 18.189], [7.099, 8.94, 15.004], [8.429, 5.364, 23.465], [8.225, 7.634, 19.183], [0.202, 3.718, 21.303], [6.27, 6.231, 20.302], [1.551, 7.314, 20.896], [2.733, 5.296, 23.525], [0.221, 3.508, 24.905], [4.156, 1.072, 21.511], [8.092, 8.663, 23.87], [9.605, 1.543, 25.192], [5.009, 7.402, 21.173], [9.342, 5.24, 21.562], [9.37, 10.605, 19.753], [7.089, 10.457, 23.868], [3.241, 4.769, 19.536], [9.626, 5.334, 25.245], [2.176, 1.052, 15.533], [5.106, 8.512, 23.087], [7.045, 6.852, 22.846], [3.011, 8.42, 21.594], [3.651, 6.887, 24.586], [4.017, 10.644, 23.772], [9.021, 9.57, 16.966], [8.012, 8.853, 21.83], [8.12, 5.749, 19.84], [7.132, 1.8, 18.485], [7.17, 0.755, 21.131], [0.397, 10.393, 24.798], [5.978, 1.737, 17.488], [6.416, 0.823, 16.364], [8.623, 2.395, 15.581], [10.08, 5.738, 18.824], [8.441, 4.937, 15.952], [0.109, 3.74, 16.282], [3.261, 3.672, 15.804], [9.62, 4.167, 14.012], [5.894, 3.208, 16.823], [8.643, 7.308, 15.698], [3.661, 6.593, 16.253], [7.207, 4.753, 18.27], [1.602, 3.47, 14.085], [9.262, 3.773, 15.516], [4.667, 1.415, 18.203], [3.844, 3.416, 13.254], [6.002, 4.706, 17.356], [9.769, 3.263, 19.654], [2.993, 4.088, 14.361], [0.628, 6.475, 18.021], [1.7, 10.576, 19.678], [0.41, 1.255, 17.589], [1.309, 10.291, 15.371], [0.988, 7.783, 18.84], [5.663, 9.219, 20.538], [1.845, 9.331, 14.25]]}, "notes_on_the_results": {"known_limit": "Where our DFT code holds a lanthanide's 4f shell in the core, it uses pslibrary's PAW files with an added f projector. That projector was set by agreement with VASP, so a repeat in VASP isn't wholly independent. "}, "run_times": ["melt and quench of 2 cells with the learned potential PET-MAD, 64 runs (170 atoms): 2,153 to 7,219 s each on 4 vCPUs (AMD EPYC, Intel Xeon).", "r²SCAN relaxation in our DFT code, 128 runs (170 atoms): 154 to 1,458 s each on 16 vCPUs (AMD EPYC, Intel Xeon).", "HSE06 single point in our DFT code, 4 runs (170 atoms): 589 to 889 s each on 16 vCPUs (AMD EPYC, Intel Xeon)."]}